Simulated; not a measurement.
{"formula": "AgPtAsS2", "space_group": "Cmc2_1", "property": "infrared spectrum", "method": {"name": "r²SCAN, from the harmonic vibrations at Γ and the Born charges", "program": "dft", "known_error": "In our tests of r²SCAN on 200 measured infrared and Raman lines of 41 crystals, half of the frequencies were within 1.6% and nine in ten within 7%, soft ones worst, but no intensity was compared with a measurement."}, "notes": ["By symmetry, the optical modes are 5A2, seen in Raman spectra alone; and 9A1 + 4B1 + 9B2, seen in both Raman and infrared spectra.", "Only a few kinds of bond are examined in naming a mode's motion, so it may also stretch others.", "The lines are at their harmonic, transverse frequencies. Stability away from Γ wasn't calculated. Intensities are areas, averaged over directions and for a mole of the formula as it's written. A relative one has the largest as 100, and is null where symmetry forbids the line. Brackets give the direction of the field that is absorbed. Only the main shares of the kinetic energy are given.", "The values leave out spin–orbit coupling.", "The remaining notes are on the crystal's structure and ground state.", "r²SCAN puts Cu's and Ag's filled d levels too high, so such a compound's gap is typically 0.6 to 1.1 eV too narrow, and can close."], "caution": "Some of these results are doubtful; see the notes after them.", "structure": {"cell": {"a": 3.789, "b": 17.255, "c": 5.93}, "sites": [["Ag", "4a", 0, 0.0373, 0], ["Pt", "4a", 0, 0.316, 0.0099], ["As", "4a", 0, 0.2676, 0.4019], ["S", "4a", 0, 0.0989, 0.6107], ["S", "4a", 0, 0.3695, 0.6374]], "relaxed_in": "r²SCAN", "starting_structure": "a calculated one, made by putting other elements into a structure from the Materials Project or the Crystallography Open Database and relaxing it with the learned potential PET-OMat"}, "values": {"infrared_active_lines": 22, "strongest_line_cm-1": null}, "ground_state": {"method": "r²SCAN", "program": "dft", "energy_above_hull_meV_per_atom": 0, "magnetic_order": "none"}, "notes_on_the_results": {"notes": ["In r²SCAN the gap is only 0.24 eV, under the 0.3 eV that we ask of an infrared spectrum. So the spectrum's numbers are only as calculated, and none but the number of lines counts as a value.", "The Born charges, as means over directions and each element's atoms, are 1.17 for Ag, −1.23 for Pt, 2.84 for As and −1.39 for S. A line's dipole needn't follow from the mean Born charges, since their principal values run from 0.93 to 1.45 for Ag, from −1.94 to −0.35 for Pt, from 1.94 to 3.69 for As and from −2.78 to −0.13 for S."]}, "run_times": {"this_property": ["r²SCAN DFPT Γ-point phonons, permittivity and Born charges with their ground state (10 atoms, 240 k-points, 675-point k-mesh for the density and further k-points of its own for the field's response): 5.7 min on 16 vCPUs (Intel Xeon)."]}}